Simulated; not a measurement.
{"formula": "Sr12Mn6O23", "space_group": "P-1", "property": "band gap", "method": {"name": "HSE06, without phonons or spin–orbit coupling", "program": "dft", "known_error": "In our tests on 44 magnetic insulators of 3d metals, HSE06 missed the measured gap, mostly an edge of absorption, by 0.7 eV on average, and was usually too wide."}, "notes": ["Whether the gap is direct is left open, since the calculated cell is nearly 6 copies of a smaller one, whose bands it folds together.", "The remaining notes are on the crystal's structure and ground state.", "r²SCAN+U can choose the wrong magnetic order, or give one to a crystal that really has none."], "caution": "The crystal's structure or ground state is in some doubt; see the notes after the results.", "structure": {"cell": {"a": 8.5, "b": 8.676, "c": 8.683, "alpha": 76.73, "beta": 84.37, "gamma": 60.71}, "sites": [["Sr", "2i", 0.0987, 0.5831, 0.1308], ["Sr", "2i", 0.0938, 0.0806, 0.6323], ["Sr", "2i", 0.2264, 0.5873, 0.7112], ["Sr", "2i", 0.2392, 0.0813, 0.2018], ["Sr", "2i", 0.4258, 0.2404, 0.4621], ["Sr", "2i", 0.4277, 0.7502, 0.963], ["Mn", "1a", 0, 0, 0], ["Mn", "1g", 0, 0.5, 0.5], ["Mn", "2i", 0.3355, 0.6653, 0.3341], ["Mn", "2i", 0.3307, 0.1685, 0.8328], ["O", "1d", 0.5, 0, 0], ["O", "2i", 0.1021, 0.8174, 0.8707], ["O", "2i", 0.1047, 0.3162, 0.3711], ["O", "2i", 0.1545, 0.3302, 0.6714], ["O", "2i", 0.1618, 0.8367, 0.1629], ["O", "2i", 0.1702, 0.0802, 0.9176], ["O", "2i", 0.1808, 0.5688, 0.4302], ["O", "2i", 0.2284, 0.3476, 0.9645], ["O", "2i", 0.2442, 0.8332, 0.4746], ["O", "2i", 0.4358, 0.9874, 0.7039], ["O", "2i", 0.45, 0.4735, 0.2172], ["O", "2i", 0.4873, 0.2607, 0.7406]], "relaxed_in": "r²SCAN+U (U = 1.7 eV on Mn)", "starting_structure": "a calculated one from the Materials Project"}, "values": {"band_gap_eV": 1.87, "gap_type": null, "least_direct_gap_eV": null, "sizes_of_the_largest_moments_within_atomic_spheres_μB": {"Mn": 3.17}}, "ground_state": {"method": "r²SCAN+U", "program": "dft", "energy_above_hull_meV_per_atom": 6, "band_gap_eV": 0.83, "magnetic_order": "ferrimagnetic", "kind_of_order_is_decided_in_this_method": false}, "notes_on_the_results": {"notes": ["The remaining notes are on the crystal's structure and ground state.", "The magnetic order is undecided, since the runs disagree on how the lowest states rank."]}, "run_times": {"this_property": ["HSE06 single point with band energies (41 atoms, 18 k-points, bands at 8 k-points, spin-polarised): 2.3 min on 32 vCPUs (AMD EPYC)."]}}